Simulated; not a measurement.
{"formula": "Nd2MoTe3O12", "space_group": "Pnma", "property": "effective masses", "method": {"name": "r²SCAN+rVV10 without spin–orbit coupling or phonons, as the bare bands' conductivity masses, averaged over each edge's carriers at 300 K", "program": "Our DFT code and BoltzTraP2 26.3.1"}, "notes": ["The layers lie in the bc plane.", "A carrier's mass is the harmonic mean over directions.", "The distance to the next band is the least at one k-point, among the states within 0.1 eV of the edge.", "Real 4f levels, which are left out, can lie within the gap, and then take the place of a band edge.", "The remaining notes are on the crystal's structure and ground state.", "Nd is calculated as trivalent, with its 4f electrons held in the core, so their moment and levels are left out. Its PAW file is pslibrary's, regenerated with an added f projector that was set by agreement with VASP.", "The gap in r²SCAN+rVV10 is usually too narrow, but the 4f levels that are left out, above all Pr's and Tb's, can really lie inside a wide gap, and make the real one narrower still.", "The ground state's values with spin–orbit coupling are our DFT code's without it, plus the changes that VASP finds in r²SCAN, since our DFT code can't add it with our PAW files that hold 4f electrons in the core."], "caution": "Some of these results are doubtful; see the notes after them.", "values": {"electron_mass_mₑ": 1.9, "electron_masses_by_direction_mₑ": {"along b": 0.88, "along c": 2.5, "along a": 18}, "electron_mass_within_layers_mₑ": 1.3, "electron_density_of_states_mass_mₑ": 2.6, "effective_density_of_conduction_states_at_300_K_per_cm3": 1.1e+20, "conduction_bottom_at": "Γ", "distance_to_the_next_conduction_band_eV": 0.0, "hole_mass_mₑ": 3.9, "hole_masses_by_direction_mₑ": {"along b": 1.6, "along c": 7.3, "along a": 37}, "hole_mass_within_layers_mₑ": 2.7, "hole_density_of_states_mass_mₑ": 5.0, "effective_density_of_valence_states_at_300_K_per_cm3": 2.8e+20, "valence_top_at": "Γ", "distance_to_the_next_valence_band_eV": 0.0}, "structure": {"cell": {"a": 17.582, "b": 11.33, "c": 5.32}, "sites": [["Nd", "8d", 0.063, 0.0772, 0.2464], ["Mo", "4c", 0.1808, 0.25, 0.7355], ["Te", "4c", 0.4514, 0.25, 0.785], ["Te", "8d", 0.1733, 0.5899, 0.7292], ["O", "4c", 0.0364, 0.25, 0.493], ["O", "4c", 0.1228, 0.25, 0.0153], ["O", "4c", 0.2726, 0.25, 0.8495], ["O", "4c", 0.3544, 0.25, 0.3538], ["O", "8d", 0.0116, 0.6181, 0.1055], ["O", "8d", 0.0746, 0.5665, 0.5914], ["O", "8d", 0.1632, 0.5157, 0.0346], ["O", "8d", 0.1737, 0.1213, 0.5416]], "relaxed_in": "r²SCAN+rVV10", "starting_structure": "a measured one from the Crystallography Open Database"}, "ground_state": {"method": "r²SCAN+rVV10", "program": "our DFT code", "energy_above_hull_meV_per_atom": 0, "magnetic_order_without_4f_moments": "none"}, "notes_on_the_results": {"on_the_method": {"known_error": "We have no test on bands as narrow as its holes', whose masses depend strongly on the functional, and whose real carriers often hop as small polarons."}}, "run_times": {"this_property": ["Our DFT code, r²SCAN+rVV10 single point with band energies, 6 runs (72 atoms, 12 k-points): from 25 s (bands at 26 k-points) to 8.6 min (bands at 320 k-points) on 16 vCPUs, summing to 22 min.", "BoltzTraP2, band interpolation and Boltzmann transport (72 atoms, 18 bands, 326 irreducible k-points): 8 s on 4 vCPUs (AMD EPYC).", "Together these used 6.0 vCPU-hours."]}}